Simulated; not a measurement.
{"title": "The resistivity that dilute Mg adds to CoSi", "method": "Plane-wave PAW DFT in our DFT code, at 570 eV with a Fermi–Dirac smearing of 0.1 eV. In a small cell of 64 sites, r²SCAN relaxed each defect from one or more shaken starts with no symmetry, and the lowest end was searched for lower electronic and magnetic states in each functional but LAK, which is run without spin, and only where r²SCAN finds no moment. A moment that gains under 0.01 eV is dropped. That form, and up to two within 0.2 eV of it, were then relaxed with their symmetry held in a large cell of 216 sites at the crystal's own lattice, which chose between them. The resistivity is that of a lone defect in the infinite metal, to all orders in the large cell's self-consistent potential (on 5×5×5 k-points), and is averaged over its equivalent sites and orientations. One at.% is one defect for each 100 of the crystal's atoms. The final runs, which give the resistivities, moments and energies (but for those of the next lowest ends), have a smearing of 0.03 eV instead, unless a doubt says otherwise. They start from the structures and moments that were found with 0.1 eV, and have no spin where there were no moments. PBEsol, RPBE and LAK take the same structure, scaled to their own volume of the crystal. It's the cold, dilute limit, with no phonons, clusters or Kondo effect, and with no spin–orbit coupling unless that is named.", "our tests": "In our r²SCAN tests on about ten symmetric defects in six good metals, a denser mesh or a smearing of 0.04 eV changed the resistivity by at most 2%, and a cell of half the size by at most 4% (or 5% for one very weak scatterer). On 28 impurities' places, about twice as many fresh starts of the same kinds found nothing lower by more than about 0.01 eV, but other kinds of start often did. The functionals' spread is no bound on the error. In the cases that have a smearing of 0.03 eV and a denser mesh, one or three fewer divisions changed about 1,000 resistivities with no moment by a median 0.1%, and none by over 10%. Of those with a moment, they changed 2 of 164 in compounds by over 10%, and 8 of 57 in elements. In nonmagnetic hosts they changed the cells' moments by a median 6%, and about one in six by over 20%. The lab check had a smearing of 0.1 eV. Where H, B, C, N, O, F, P, S, Cl or Ar stands for a host atom, it was also searched from farther off that site. That found a lower form or pair at about one site in five, as their records say. Other guests had that search only in a few roomy hosts. About 600 of the searched sites also had a wider search in VASP, which led to a still lower form or pair at about 4% of them, so some of the rest probably have one too.", "lab check": "This method passed its lab check on elemental metals. The main method differed from the measured residual resistivities of 67 solutes and vacancies, in 12 elemental metals, by 30% on average, where our limit for passing is 35%. The 6 vacancies were off by a factor of 1.6 on average (5 too high), and the 12 solutes in cobalt by a factor of 1.6 on average (11 too low). The worst was a magnetic solute, too low by a factor of 4.9 in r²SCAN, but within a quarter in three other functionals. The main method differed from 6 less certain values, among them Ru's only two, by a factor of 2.3 on average. We found no measurement for Rh, Ir or a compound.", "host": {"formula": "CoSi", "structure": "B20", "space group": "P2_13 (198)", "a, b and c in r²SCAN, Å": [4.383, 4.383, 4.383]}, "defects": [{"defect": "Mg on the Co site", "the added resistivity in the dilute limit, in µΩ·cm per at.%, as a mean over directions": {"r²SCAN": 843.0, "PBEsol": 710.0, "RPBE": 688.0, "LAK": 1010.0}, "the methods' range, as % of their mean": 40, "that resistivity from the small cell, in r²SCAN": {"relaxed": 1590.0, "with the host's atoms left on their sites": 1880.0}, "the relaxed defect, in r²SCAN": {"nearest atoms' distances from it, Å (and those of their sites in the perfect crystal)": ["1 Si at 2.45 (2.37)", "3 Si at 2.49 (2.34)", "3 Si at 2.54 (2.35)", "3 Co at 2.59 (2.67)", "3 Co at 2.69 (2.74)"], "largest move of a host atom, Å": 0.19, "distance from the site's middle, Å": 0.07, "swelling of the crystal at a fixed number of sites, Å³, from the stress": 8.6, "Bader charge, e": 1.61, "host atoms' median Bader charges, e": {"Co": -0.53, "Si": 0.52}}, "search": {"starts": 1}, "doubts": ["Some of these results are doubtful; see the notes after them."], "notes_on_the_results": {"doubts": ["Defects add very much in this crystal, as they do in semimetals. The value is only the slope at vanishing concentration, with the pure, cold crystal's Fermi level. A whole at.% would shift and blur the bands, and may add far less, as it may at room temperature.", "The small cell's value is 89% higher, so the large one's may not have converged.", "Its r²SCAN energy of formation is about 0.3 eV lower than in the small cell, and so may not have converged.", "In r²SCAN, PBEsol, RPBE and LAK the program warns that the defect's disturbance fills the supercell."]}}, {"defect": "Mg on the Si site", "the added resistivity in the dilute limit, in µΩ·cm per at.%, as a mean over directions": {"r²SCAN": 304.0, "PBEsol": 228.0, "RPBE": 232.0, "LAK": 447.0}, "the methods' range, as % of their mean": 72, "that resistivity from the small cell, in r²SCAN": {"relaxed": 361.0, "with the host's atoms left on their sites": 361.0}, "the relaxed defect, in r²SCAN": {"nearest atoms' distances from it, Å (and those of their sites in the perfect crystal)": ["1 Co at 2.40 (2.29)", "3 Co at 2.43 (2.31)", "3 Co at 2.49 (2.40)", "3 Si at 2.68 (2.71)", "3 Si at 2.69 (2.71)"], "largest move of a host atom, Å": 0.12, "swelling of the crystal at a fixed number of sites, Å³, from the stress": 5.3, "Bader charge, e": 1.6, "host atoms' median Bader charges, e": {"Co": -0.52, "Si": 0.52}}, "search": {"starts": 1}, "doubts": ["Some of these results are doubtful; see the notes after them."], "notes_on_the_results": {"doubts": ["Defects add very much in this crystal, as they do in semimetals. The value is only the slope at vanishing concentration, with the pure, cold crystal's Fermi level. A whole at.% would shift and blur the bands, and may add far less, as it may at room temperature.", "The small cell's value is 19% higher, so the large one's may not have converged."]}}], "where it sits": {"about": "Each place's energy over the lowest one's, in eV, with any host atom that it replaces returned to the crystal. Vibrations are left out, and this doesn't say how much dissolves. The energies depend on the host's chemical potentials, and are given at the two outer bounds, where one of its own point defects costs nothing. A compound that forms a second phase first can stop an eV or more short of either. A functional is left out if those defects lack it, or if in it they would form by themselves. A place that is lowest at both bounds is lowest at any composition, and otherwise these don't settle it.", "at the bound that is rich in Co": {"on the Co site": {"r²SCAN": 2.68, "PBEsol": 3.12, "RPBE": 2.75}, "on the Si site": {"r²SCAN": 0.0, "PBEsol": 0.0, "RPBE": 0.0}}, "at the bound that is rich in Si": {"on the Co site": {"r²SCAN": 0.0, "PBEsol": 0.0, "RPBE": 0.0}, "on the Si site": {"r²SCAN": 0.57, "PBEsol": 0.89, "RPBE": 0.63}}, "halfway between those": {"on the Co site": {"r²SCAN": 1.06, "PBEsol": 1.12, "RPBE": 1.06}, "on the Si site": {"r²SCAN": 0.0, "PBEsol": 0.0, "RPBE": 0.0}}}, "series": ["The resistivity of Mg in place of an atom in conductors for wiring (those whose own defects typically add over 60 µΩ·cm per at.%)", "The resistivity of foreign atoms on the Co site of CoSi", "The resistivity of foreign atoms on the Si site of CoSi"], "structures, in r²SCAN": {"crystal": {"primitive vectors, Å": [[4.3829, 0.0, 0.0], [0.0, 4.3829, 0.0], [0.0, 0.0, 4.3829]], "atoms, Å": ["Co 0.6382 0.6382 0.6382", "Co 1.5533 3.7447 2.8296", "Co 3.7447 2.8296 1.5533", "Co 2.8296 1.5533 3.7447", "Si 3.6974 3.6974 3.6974", "Si 2.877 0.6855 1.5059", "Si 0.6855 1.5059 2.877", "Si 1.5059 2.877 0.6855"], "supercell, in primitive vectors": [[3, 0, 0], [0, 3, 0], [0, 0, 3]]}, "Mg on the Co site": {"place in the crystal, Å": [0.638, 0.638, 0.638], "nearest atoms, from there": ["Mg 0.042 0.042 0.042", "Si -1.373 -1.373 -1.373", "Si 0.05 0.887 -2.295", "Si 0.887 -2.295 0.05", "Si -2.295 0.05 0.887", "Si 2.415 0.049 0.949", "Si 0.049 0.949 2.415", "Si 0.949 2.415 0.049", "Co 2.126 0.923 -1.216", "Co 0.923 -1.216 2.126", "Co -1.216 2.126 0.923", "Co 0.887 -1.271 -2.149", "Co -2.149 0.887 -1.271", "Co -1.271 -2.149 0.887", "Si 3.039 -1.321 -1.305", "Si -1.305 3.039 -1.321", "Si -1.321 -1.305 3.039", "Co 0.92 3.122 -2.208", "Co 3.122 -2.208 0.92", "Co -2.208 0.92 3.122", "Co 0.915 3.134 2.228", "Co 3.134 2.228 0.915", "Co 2.228 0.915 3.134", "Si 0.036 -3.538 -2.151", "Si -2.151 0.036 -3.538", "Si -3.538 -2.151 0.036"]}, "Mg on the Si site": {"place in the crystal, Å": [3.697, 3.697, 3.697], "nearest atoms, from there": ["Mg 0 0 0", "Co 1.384 1.384 1.384", "Co -2.25 0.043 -0.916", "Co 0.043 -0.916 -2.25", "Co -0.916 -2.25 0.043", "Co 0.061 -0.895 2.327", "Co -0.895 2.327 0.061", "Co 2.327 0.061 -0.895", "Si -2.171 -0.826 1.344", "Si -0.826 1.344 -2.171", "Si 1.344 -2.171 -0.826", "Si -0.794 1.371 2.179", "Si 2.179 -0.794 1.371", "Si 1.371 2.179 -0.794", "Co -3.052 1.324 1.323", "Co 1.323 -3.052 1.324", "Co 1.324 1.323 -3.052", "Si -0.82 -3.016 2.196", "Si -3.016 2.196 -0.82", "Si 2.196 -0.82 -3.016", "Si -0.828 -3.024 -2.199", "Si -3.024 -2.199 -0.828", "Si -2.199 -0.828 -3.024", "Co -2.137 0.047 3.511", "Co 0.047 3.511 -2.137", "Co 3.511 -2.137 0.047"]}}, "run_times": ["r²SCAN relaxation of the perfect crystal in our DFT code (8 atoms): 13 s on 8 vCPUs (AMD EPYC).", "r²SCAN relaxations from several starts, without symmetry, in our DFT code, 2 runs (64 atoms): 481 to 1,168 s each on 16 vCPUs (Intel Xeon 6975P-C).", "r²SCAN search for lower electronic states in our DFT code, 2 runs (64 atoms): 641 to 658 s each on 16 vCPUs (AMD EPYC, Intel Xeon 6975P-C).", "PBEsol stresses of the perfect crystal, for its volume, in our DFT code (8 atoms): 18 s on 8 vCPUs (AMD EPYC).", "PBEsol search for lower electronic states in our DFT code, 2 runs (64 atoms): 201 to 308 s each on 16 vCPUs (Intel Xeon, Intel Xeon 6975P-C).", "RPBE stresses of the perfect crystal, for its volume, in our DFT code (8 atoms): 19 s on 8 vCPUs (AMD EPYC).", "RPBE search for lower electronic states in our DFT code, 2 runs (64 atoms): 215 to 227 s each on 16 vCPUs (Intel Xeon 6975P-C).", "r²SCAN relaxation in our DFT code, 2 runs (216 atoms): 455 to 982 s each on 16 vCPUs (Intel Xeon).", "r²SCAN residual resistivity in our DFT code, 8 runs (64 to 216 atoms): 13 to 43 s each on one H100.", "r²SCAN single point on the perfect supercell in our DFT code, 2 runs (64 to 216 atoms): 18 to 170 s each on 16 vCPUs (Intel Xeon).", "r²SCAN single point on the perfect supercell in our DFT code (216 atoms): 10 s on one H100.", "PBEsol residual resistivity in our DFT code, 4 runs (216 atoms): 27 to 62 s each on one H100.", "PBEsol single point on the perfect supercell in our DFT code (216 atoms): 205 s on 16 vCPUs (Intel Xeon).", "PBEsol single point on the perfect supercell in our DFT code (216 atoms): 46 s on one H100.", "RPBE residual resistivity in our DFT code, 4 runs (216 atoms): 28 to 63 s each on one H100.", "RPBE single point on the perfect supercell in our DFT code (216 atoms): 93 s on 16 vCPUs (Intel Xeon).", "RPBE single point on the perfect supercell in our DFT code (216 atoms): 13 s on one H100.", "LAK stresses of the perfect crystal, for its volume, in our DFT code (8 atoms): 24 s on 8 vCPUs (AMD EPYC).", "LAK residual resistivity in our DFT code, 4 runs (216 atoms): 37 to 75 s each on one H100.", "r²SCAN stresses of the perfect crystal, for its volume, in our DFT code (8 atoms): 35 s on 8 vCPUs (AMD EPYC)."]}